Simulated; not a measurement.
{"formula": "Ti5Sn2Sb", "space_group": "Pbam", "property": "electric field gradients and quadrupole couplings", "method": {"name": "r²SCAN", "program": "dft", "known_error": "In our tests on 74 crystals, none a known magnet or with a U, 83 quadrupole couplings lay typically 10% from the measured ones, but small ones can be far off, and in four salts with nearly degenerate d orbitals Fe's Mössbauer splittings were mostly 1.6 to 3 times too large."}, "notes": ["The gradients are for atoms at rest. Vzz is the tensor's principal value of largest size. A coupling is the size of eQVzz/h, for the isotope's tabulated quadrupole moment Q (Stone, IAEA, INDC(NDS)-0833, 2021). A site's number counts its element's sites in the structure's order.", "Spin–orbit coupling is left out, which can move the gradients at and beside Sn and Sb. In our tests it moved some heavy elements' by next to nothing, and Bi's in Bi₂Se₃ by over half.", "The gradients are those of the magnetic state, whose order, uneven filling of the orbitals or slight distortion can give a site a gradient or an asymmetry that the structure's symmetry forbids. Where it makes a site's atoms differ, the largest is given. An NQR line leaves out the hyperfine field of that order, which would split it.", "The remaining notes are on the crystal's structure and ground state.", "r²SCAN can give a metal moments that are too large, or that the real one lacks, and can choose the wrong order."], "caution": "Some of these results are doubtful; see the notes after them.", "values": {"sites": {"Ti1": {"Vzz_1e21_V_per_m2": -4.46, "asymmetry": 0.28, "isotope": "49Ti", "quadrupole_coupling_size_MHz": 26.6, "highest_NQR_line_MHz": 5.66}, "Ti2": {"Vzz_1e21_V_per_m2": -1.85, "asymmetry": 0.79, "isotope": "49Ti", "quadrupole_coupling_size_MHz": 11.1, "highest_NQR_line_MHz": 2.21}, "Ti3": {"Vzz_1e21_V_per_m2": 4.22, "asymmetry": 0.04, "isotope": "49Ti", "quadrupole_coupling_size_MHz": 25.2, "highest_NQR_line_MHz": 5.4}, "Sn": {"Vzz_1e21_V_per_m2": 6.27, "asymmetry": 0.03}, "Sb": {"Vzz_1e21_V_per_m2": -16.3, "asymmetry": 0.58, "Vzz_axis": "along c", "isotope": "121Sb", "quadrupole_coupling_size_MHz": 214, "highest_NQR_line_MHz": 60.8}}}, "structure": {"cell": {"a": 5.772, "b": 11.014, "c": 4.71}, "sites": [["Ti", "2a", 0, 0, 0], ["Ti", "4g", 0.1688, 0.2357, 0], ["Ti", "4h", 0.1383, 0.6002, 0.5], ["Sn", "4h", 0.1168, 0.8527, 0.5], ["Sb", "2c", 0, 0.5, 0]], "relaxed_in": "r²SCAN", "starting_structure": "a calculated one from the Alexandria database"}, "ground_state": {"method": "r²SCAN", "program": "dft", "energy_above_hull_meV_per_atom": 90, "magnetic_order": "ferromagnetic", "kind_of_order_is_decided_in_this_method": false}, "notes_on_the_results": {"notes": ["By Löwdin's projections, Sb's p orbital along the axis of Vzz holds 1.27 electrons, and the two across it 1.25 each on average. These counts move charge from anions to cations, so they compare only between sites with like neighbours, and to about 0.03 electron. In our tests an imbalance of under 0.2 electron followed the gradient poorly.", "At Ti1, Ti2, Ti3 and Sn, a coarser mesh of k-points may change the gradient by up to a quarter, or by 0.04 × 10²¹ V/m² where it is small.", "The remaining notes are on the crystal's structure and ground state.", "The magnetic order is undecided, since the lowest states are too close to rank with confidence."]}, "run_times": {"this_property": ["r²SCAN single point with electric field gradients, 2 runs (16 atoms, spin-polarised): 59 s (336 k-points) and 94 s (660 k-points) on 16 vCPUs (AMD EPYC).", "r²SCAN single point (16 atoms, 336 k-points, spin-polarised): 3.3 min on 16 vCPUs (Intel Xeon).", "Together these used 93 vCPU-minutes."]}}